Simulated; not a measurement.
{"formula": "Ca3Al2Si3O12", "space_group": "Ia-3d", "property": "sound speeds, the Debye temperature, and rough estimates of the thermal conductivity", "method": {"name": "Christoffel's equation for sound, starting from the crystal as relaxed in AM05", "program": "VASP 6.6.1", "run_in": "AM05", "by_quantity": ["Debye temperature, longitudinal speed of sound, transverse speed of sound: AM05, from the elastic constants"], "in_general": "The elastic constants, from strained cells in the ground state's own method, give the speeds and the Debye temperature. Cahill's model gives the conductivity of a glass, and Slack's formula a rough one for the crystal, with no scattering calculated and the anharmonicity guessed from Poisson's ratio. In our test on 51 measured crystals, with r²SCAN's elastic constants, Slack's was typically off by a factor of 2.6, either way. The ground state's own program gives the stresses. Our own scripts fit the elastic constants to them, and apply the published formulas."}, "structure": {"cell": {"a": 11.863}, "sites": [["Ca", "24c", 0.125, 0, 0.25], ["Al", "16a", 0, 0, 0], ["Si", "24d", 0.375, 0, 0.25], ["O", "96h", 0.0377, 0.0454, 0.6512]], "relaxed_in": "AM05", "starting_structure": "a measured one from the Crystallography Open Database"}, "values": {"longitudinal_sound_speed_of_a_polycrystal_in_km/s": 9.02, "shear_sound_speed_of_a_polycrystal_in_km/s": 5.29, "Debye_mean_of_the_sound_speeds_in_km/s": 5.86, "highest_sound_speed_in_any_direction_in_km/s": 9.15, "lowest_sound_speed_in_any_direction_in_km/s": 5.19, "acoustic_impedance_of_a_polycrystal_in_MRayl": 32.3, "Debye_temperature_from_the_elastic_constants_in_K": 799, "least_lattice_thermal_conductivity_at_300_K_by_Cahill's_model_in_W/(m_K)": 1.57, "lattice_thermal_conductivity_at_300_K_by_Slack's_formula_in_W/(m_K)": 7.0}, "notes_on_the_results": {"notes": ["Sound, from the elastic constants by VASP's AM05: in a polycrystal 9.02 km/s lengthwise and 5.29 in shear, from a bulk modulus of 158 GPa, a shear modulus of 100 GPa and a density of 3.58 g/cm³. Its acoustic impedance is 32.3 MRayl.", "The three waves' speeds in km/s are 9.15, 5.19 and 5.19 along a. Over all directions they range from 5.19 to 9.15.", "Debye temperature: 799 K, from a mean speed of 5.86 km/s, which is over the single crystal's directions and weights the slowest waves most.", "Cahill's model gives 1.57 W/(m K) at 300 K for the conductivity that its lattice would have as a glass, which is roughly the least that it could have.", "Slack's formula gives 7 W/(m K) at 300 K, for 80 atoms in the primitive cell and a Grüneisen parameter of 1.44, which is only guessed from Poisson's ratio, 0.24. No scattering of phonons was calculated."]}, "run_times": {"this_calculation": ["The learned potential PET-OMat, finite-difference Hessian to precondition DFT's relaxation, 2 runs (80 atoms): 26 to 27 s each on 4 vCPUs (AMD EPYC).", "VASP, AM05 relaxation in a fixed cell for the elastic constants, 2 runs (80 atoms, 3×3×3 k-mesh, 3 steps): 19 to 29 min each on 32 vCPUs (AMD EPYC).", "Together these used 25 vCPU-hours."]}}